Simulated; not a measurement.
{"formula": "Na2AgCrCl6", "space_group": "P2_1/c", "property": "orbital make-up of the electronic states", "method": {"name": "r²SCAN+U (U = 1 eV on Cr), with Löwdin's projections of the states", "program": "our DFT code", "known_error": "In our tests on eleven compounds of Cr to Ni, VASP's U, which acts on other orbitals than our DFT code's, gave the d states 1 to 9 points more of the valence edge, in one made the lowest empty state another band's, and moved the d states' centre up by up to 0.4 eV and the anion's p down by up to 0.6 in the five where those were compared, while another choice of orbitals often changes a share by 10 to 60% of itself."}, "notes": ["Our DFT code projects the states on free atoms' orbitals, made orthogonal by Löwdin's method, and our own script averages over energy, so counts and shares are approximate.", "A shell's centre is the mean energy of the middle 80% of its filled states, over all its element's atoms, and its marks are the means around their 10% and 90% points. Its count includes its share of the bonds, so a formally empty shell has one too.", "Energies are from the valence-band top, and states are counted down to −12 eV, or −17 for Cr 3d and Cl 3p. A shell may have gaps between its marks, so its centre is a mean and needn't be a level. Weight in a distant band can pull a mark far out, and the centre too.", "The U lowers the filled states of the shell that it acts on and raises the empty ones, so these figures depend on its size.", "The shares of the highest filled and the lowest empty state are means over any states that are degenerate with them. Those within 0.3 eV can differ, since a flatter band nearby can outweigh that state.", "The rest of the states lies in shells that aren't named, such as most elements' outer s, or in no orbital, as between the atoms. Most metals' empty p shells aren't projected on, so their neighbours' counts and shares take in part of that weight.", "The remaining notes are on the crystal's structure and ground state.", "In our tests on five chlorides and bromides, the gap in r²SCAN with a U was up to 1.5 eV too narrow.", "r²SCAN+U can choose the wrong magnetic order, or give one to a crystal that really has none."], "caution": "The crystal's structure or ground state is in some doubt; see the notes after the results.", "structure": {"cell": {"a": 6.539, "b": 6.98, "c": 11.575, "beta": 123.84}, "sites": [["Na", "4e", 0.2141, 0.0898, 0.7479], ["Ag", "2a", 0, 0, 0], ["Cr", "2d", 0.5, 0, 0.5], ["Cl", "4e", 0.1426, 0.1747, 0.4383], ["Cl", "4e", 0.2706, 0.7101, 0.4337], ["Cl", "4e", 0.4002, 0.041, 0.2703]], "relaxed_in": "r²SCAN+U (U = 1 eV on Cr)", "starting_structure": "a calculated one from the Alexandria database"}, "values": {"filled_shells": {"Ag 4d": {"electrons_per_atom": 9.9, "centre_eV": -1.61, "lower_mark_eV": -3.3, "upper_mark_eV": -0.2}, "Cr 3d": {"electrons_per_atom": 4.4, "centre_eV": -2.48, "lower_mark_eV": -4.9, "upper_mark_eV": -0.8}, "Cl 3p": {"electrons_per_atom": 5.6, "centre_eV": -2.36, "lower_mark_eV": -3.9, "upper_mark_eV": -0.8}}, "shares_within_0.3_eV_of_the_valence_band_top_percent": {"Cl 3p": 48, "Ag 4d": 45, "Cr 3d": 4, "the rest": 2}, "shares_within_0.3_eV_of_the_conduction_band_bottom_percent": {"Cr 3d": 61, "Cl 3p": 29, "Ag 4d": 1, "the rest": 10}, "shares_of_the_highest_filled_state_percent": {"Cl 3p": 50, "Ag 4d": 48, "the rest": 2}, "shares_of_the_lowest_empty_state_percent": {"Cr 3d": 60, "Cl 3p": 24, "Ag 4d": 1, "the rest": 15}, "other_spins_edge_below_the_valence_band_top_eV": 0.02, "other_spins_edge_above_the_conduction_band_bottom_eV": 1.21, "top_and_bottom_have_opposite_spins": false}, "ground_state": {"method": "r²SCAN+U", "program": "our DFT code", "energy_above_hull_meV_per_atom": 9, "magnetic_order": "ferromagnetic", "kind_of_order_is_decided_in_this_method": false}, "notes_on_the_results": {"notes": ["The remaining notes are on the crystal's structure and ground state.", "The magnetic order is undecided, since the lowest states are too close to rank with confidence.", "The gap depends on the order: in r²SCAN+U and on the same k-points, another state, with opposed spins and no net moment, has a gap that is 0.09 eV wider."]}, "run_times": {"this_property": ["Our DFT code, r²SCAN+U single point with density of states (20 atoms, 48 k-points, 432-point k-mesh for the density of states, spin-polarised): 2.8 min on 16 vCPUs (Intel Xeon)."]}}